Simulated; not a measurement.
{"formula": "ScMgPt2Ga4", "space_group": "Amm2", "property": "surface energy and work function", "of": {"face": "(1 0 0)", "termination": "half a plane of MgPt, with Ga at 1.37 Å beneath it as cut"}, "method": {"name": "r²SCAN on a slab", "program": "dft", "known_error": "In our r²SCAN tests, work functions were 0.2 eV too low on average and up to 0.7 (37 faces of 16 crystals), and five elements' mean surface energies within 21% of measurement; compounds' are untested."}, "notes": ["The surface stress is rough: in our test on one face of a metal, it went from 0.8 to 1.9 N/m with the mesh and the thickness.", "The cut leaves half of one plane on each side, and a face that ends in a whole plane can have very different values.", "The cut breaks 25.2 Mg–Ga (2.95 to 3.20 Å), 15.1 Pt–Ga (2.56 to 2.58 Å), 5.0 Ga–Ga (2.74 Å) and 5.0 Mg–Pt (2.92 Å) bonds per nm², for the two new faces together.", "The slab is bare and stoichiometric. A learned potential (PET-OMat) chose its cut and starting positions, from which r²SCAN relaxed it, with its middle held. A reconstruction may have been missed, and no other thickness was tried.", "The values leave out spin–orbit coupling."], "values": {"surface_energy_J_per_m2": 1.46, "work_function_eV": 4.15, "tensile_surface_stress_averaged_over_directions_N_per_m": 0.8, "outer_atoms_move_out_from_slab_middle_A": {"Mg": -0.41, "Pt": -0.66}}, "structure": {"cell": {"a": 6.84, "b": 4.135, "c": 9.582}, "sites": [["Sc", "2a", 0, 0, 0], ["Mg", "2b", 0.5, 0, 0.1566], ["Pt", "2a", 0, 0, 0.2863], ["Pt", "2b", 0.5, 0, 0.8711], ["Ga", "4c", 0.2012, 0, 0.71], ["Ga", "4c", 0.2997, 0, 0.445]], "relaxed_in": "r²SCAN", "starting_structure": "a calculated one from the Open Quantum Materials Database", "slab": {"atoms": 32, "thickness_A": 13.7, "surface_cell": {"a": 5.22, "b": 7.84, "gamma": 75.7}}}, "ground_state": {"method": "r²SCAN", "program": "dft", "energy_above_hull_meV_per_atom": 12, "magnetic_order": "none"}, "notes_on_the_results": {"notes": ["Relaxing forms new Sc–Pt bonds of 2.69 Å.", "Another cut of this face gives 1.32 J/m², as the mean of its two sides.", "Another cut of this face gives 1.45 J/m², as the mean of its two sides."]}, "run_times": {"this_property": ["The learned potential PET-OMat, first guess at the structure, which DFT may not use (8 atoms): 10 s on 4 vCPUs (Intel Xeon).", "The learned potential PET-OMat, screening and relaxations of candidate slabs, 4 runs (at most 112 atoms): from 38 s (1 face) to 4.6 min (13 faces) on 16 vCPUs, summing to 6.9 min.", "r²SCAN relaxation in a fixed cell, 6 runs (cell with vacuum): from 24 s (16 atoms, 81 k-points, 5 steps) to 3.1 min (48 atoms, 25 k-points, 6 steps) on 16 vCPUs, summing to 8.0 min.", "r²SCAN single point, 11 runs: from 13 s (8 atoms, 1,960 k-points) to 1.7 min (32 atoms, 77 k-points, cell with vacuum) on 16 vCPUs, summing to 9.7 min.", "Together these used 6.6 vCPU-hours.", "These runs were for 6 cuts of its faces together."]}}